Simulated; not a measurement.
{"formula": "CHKN4O", "space_group": "P2_1/c", "property": "large polarons", "method": {"name": "r²SCAN+rVV10, by Fröhlich's model and Feynman's solution of it, from the band masses, the Born charges and the vibrations at Γ, with the response to a field in r²SCAN", "program": "dft", "known_error": "In our tests on six simple semiconductors and halides, the electrons' coupling lay within 20% of the value that follows from measurements in five (listed by Devreese, arXiv:cond-mat/0004497) and was half of it in CuCl (whose measured phonon we took from memory), and holes, edges of d or f bands and compounds of Pb, Bi or Po weren't tested."}, "notes": ["Masses are in electron masses, at the polar phonons' energy from each band edge, and α is the Fröhlich coupling. The model leaves out short-range forces, which can trap a carrier whatever its α.", "The remaining notes are on the crystal's structure and ground state.", "The gap in r²SCAN+rVV10 is typically 20 to 30% too narrow, by our tests."], "caution": "The crystal's structure or ground state is in some doubt; see the notes after the results.", "structure": {"cell": {"a": 3.966, "b": 12.834, "c": 7.928, "beta": 103.53}, "sites": [["K", "4e", 0.1295, 0.0074, 0.2686], ["C", "4e", 0.357, 0.7024, 0.0649], ["O", "4e", 0.2885, 0.6067, 0.0612], ["N", "4e", 0.1822, 0.7234, 0.4557], ["N", "4e", 0.327, 0.6297, 0.4988], ["N", "4e", 0.3855, 0.2455, 0.8237], ["N", "4e", 0.4151, 0.1444, 0.8687], ["H", "4e", 0.0358, 0.2323, 0.1475]], "relaxed_in": "r²SCAN+rVV10", "starting_structure": "a measured one from the Crystallography Open Database"}, "values": {"electron_frohlich_coupling": 7.82, "electron_polaron_binding_meV": null, "electron_polaron_mass_m_e": null, "hole_frohlich_coupling": 8.23, "hole_polaron_binding_meV": null, "hole_polaron_mass_m_e": null, "mean_longitudinal_polar_phonon_meV": 36}, "ground_state": {"method": "r²SCAN+rVV10", "program": "dft", "energy_above_hull_meV_per_atom": 212, "magnetic_order": "none"}, "notes_on_the_results": {"notes": ["ε∞ is 2.48 and ε₀ is 4.35, and 1/ε∞ − 1/ε₀, as a mean over directions, is 0.175. The longitudinal polar modes that screen most lie between 12 and 210 meV. One mean stands for them only roughly.", "Electrons, at Γ: the conductivity mass is 3.9, and α uses ⟨√m⟩² = 4.2. Summed over the polar modes, α is 7.82, and with a mean phonon of 37 meV the length √(ħ/2mω) is 5.0 Å. The polaron is bound by 343 meV, and its mass is 160. With the band's anisotropy, the coupling adds to the polaron's mass, to first order, as α = 10.00 would in a round band. By direction and band, the masses run from about 1.6 to 10 or more, so one mass stands for them only roughly. The polaron's binding and mass count as no value, since so strongly coupled a carrier may well trap itself and hop, which a large polaron's model doesn't describe.", "Holes, at Γ: the conductivity mass is 4.7, and α uses ⟨√m⟩² = 5.2. Summed over the polar modes, α is 8.23, and with a mean phonon of 38 meV the length √(ħ/2mω) is 4.4 Å. The polaron is bound by 386 meV, and its mass is 290. With the band's anisotropy, the coupling adds to the polaron's mass, to first order, as α = 10.76 would in a round band. By direction and band, the masses run from about 2.2 to 18 or more, so one mass stands for them only roughly. The polaron's binding and mass count as no value, since so strongly coupled a carrier may well trap itself and hop, which a large polaron's model doesn't describe.", "Each band within 0.12 eV of an edge is calculated out to 0.4 Å⁻¹ from it, and interpolated smoothly between the calculated directions. The conductivity mass is from the carriers' mean squared speed in those bands, by Boltzmann's weights. Their kT is set to two fifths of the phonons' energy, so that a parabolic band's current would be carried at that energy.", "For the coupling and the range of masses, a band is taken as a parabola in each direction, which understates α and the polaron's mass where it flattens further out. Where it doesn't reach the phonons' energy, the parabola is fitted where it comes nearest to that, and is rough. In the coupling, a split-off band counts by its Boltzmann factor at 300 K, or is left out if it's over 0.04 eV away and flat in some direction. A polaron's mass is the conductivity mass times the factor that Feynman's whole solution gives for the ellipsoid that best fits its band.", "The remaining notes are on the crystal's structure and ground state.", "Its volume ends 7% smaller than in the measured structure from which it began."]}, "run_times": {"this_property": ["r²SCAN+rVV10 finite-difference Γ-point phonons with their ground state (32 atoms, 24 k-points): 5.8 min on 16 vCPUs (Intel Xeon).", "r²SCAN DFPT permittivity and Born charges with their ground state (32 atoms, 24 k-points, further k-points of its own for the field's response): 19 s on 16 vCPUs (AMD EPYC).", "r²SCAN+rVV10 single point with band energies (32 atoms, 24 k-points, bands at 105 k-points): 46 s on 16 vCPUs (Intel Xeon).", "Together these used 1.8 vCPU-hours."]}}